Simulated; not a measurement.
{"formula": "TiV15O24", "space_group": "P1", "property": "effective masses", "method": {"name": "r²SCAN+U without spin–orbit coupling or phonons, as the bare bands' conductivity masses, averaged over each edge's carriers at 300 K", "program": "The DFT code and BoltzTraP2 26.3.1"}, "notes": ["A carrier's mass is the harmonic mean over directions.", "The distance to the next band is the least at one k-point, among the states within 0.1 eV of the edge.", "A density-of-states mass is that of one band with both spins which would hold as many carriers.", "The moments are held in their order, which a real crystal may have lost at 300 K. Another order, even of nearly the same energy, can halve or double a heavy mass.", "Values are capped at 50 mₑ. A heavier mass is only rough, and the interpolation's noise can make it far too light.", "The calculated cell is nearly 4 copies of a smaller one. That folds the bands, so the next band can be the same one, brought from another wavevector.", "These masses can depend strongly on the U, and with the same U two codes differed by a quarter in one of our tests. Real carriers in such a crystal may hop as small polarons, which are left out.", "The remaining notes are on the crystal's structure and ground state.", "In our tests on oxides, the gap in r²SCAN with a U missed measured ones by 0.5 eV on average, and was about as often too wide as too narrow.", "r²SCAN+U can choose the wrong magnetic order, or give one to a crystal that really has none."], "caution": "Some of these results are doubtful; see the notes after them.", "values": {"electron_mass_mₑ": 9.6, "electron_masses_by_direction_mₑ": {"at 20° from a": 5.0, "at 8° from [1−10]": 11, "at 5° from the normal to the ab plane": "over 50"}, "electron_density_of_states_mass_mₑ": 6.2, "effective_density_of_conduction_states_at_300_K_per_cm3": 3.9e+20, "distance_to_the_next_conduction_band_of_its_spin_eV": 0.06, "distance_to_the_conduction_bottom_of_the_other_spin_eV": 0.28, "hole_mass_mₑ": 2.9, "hole_masses_by_direction_mₑ": {"along a": 1.0, "at 6° from c": 41, "normal to the ac plane": "over 50"}, "hole_density_of_states_mass_mₑ": 3.7, "effective_density_of_valence_states_at_300_K_per_cm3": 1.8e+20, "distance_to_the_next_valence_band_of_its_spin_eV": 0.42, "distance_to_the_valence_top_of_the_other_spin_eV": 0.55}, "structure": {"cell": {"a": 5.462, "b": 8.994, "c": 8.998, "alpha": 68, "beta": 84.25, "gamma": 84.41}, "sites": [["Ti", "1a", 0.0021, 0.0034, 0.0002], ["V", "1a", 0.0042, 0.5036, 0.504], ["V", "1a", 0.0092, 0.2542, 0.2535], ["V", "1a", 0.0162, 0.7558, 0.7542], ["V", "1a", 0.407, 0.1078, 0.1012], ["V", "1a", 0.4026, 0.8511, 0.8496], ["V", "1a", 0.404, 0.3541, 0.353], ["V", "1a", 0.4023, 0.5995, 0.6045], ["V", "1a", 0.5065, 0.2521, 0.7523], ["V", "1a", 0.507, 0.5069, 0.0026], ["V", "1a", 0.5068, 0.7543, 0.255], ["V", "1a", 0.512, 0.0033, 0.5035], ["V", "1a", 0.901, 0.6018, 0.1043], ["V", "1a", 0.9066, 0.0989, 0.6008], ["V", "1a", 0.9059, 0.3557, 0.853], ["V", "1a", 0.9066, 0.8521, 0.3556], ["O", "1a", 0.047, 0.8076, 0.9624], ["O", "1a", 0.0537, 0.2032, 0.0574], ["O", "1a", 0.0531, 0.3, 0.4545], ["O", "1a", 0.0583, 0.7037, 0.5556], ["O", "1a", 0.1964, 0.393, 0.7085], ["O", "1a", 0.207, 0.4614, 0.1461], ["O", "1a", 0.2092, 0.9605, 0.6453], ["O", "1a", 0.2081, 0.9, 0.2064], ["O", "1a", 0.3534, 0.0549, 0.9033], ["O", "1a", 0.3563, 0.5489, 0.4038], ["O", "1a", 0.3658, 0.6453, 0.8035], ["O", "1a", 0.3615, 0.1525, 0.3033], ["O", "1a", 0.5513, 0.3024, 0.954], ["O", "1a", 0.5573, 0.2082, 0.5556], ["O", "1a", 0.5588, 0.8022, 0.4526], ["O", "1a", 0.5551, 0.7071, 0.0583], ["O", "1a", 0.7065, 0.3978, 0.2076], ["O", "1a", 0.7025, 0.455, 0.6485], ["O", "1a", 0.7085, 0.9009, 0.7054], ["O", "1a", 0.7138, 0.9615, 0.1436], ["O", "1a", 0.859, 0.6497, 0.3062], ["O", "1a", 0.8597, 0.0501, 0.3983], ["O", "1a", 0.8559, 0.5502, 0.9027], ["O", "1a", 0.8635, 0.145, 0.812]], "relaxed_in": "r²SCAN+U (U = 1.4 eV on Ti and 1 eV on V)", "starting_structure": "a calculated one from the Materials Project"}, "ground_state": {"method": "r²SCAN+U", "program": "dft", "energy_above_hull_meV_per_atom": 6, "magnetic_order": "ferrimagnetic", "kind_of_order_is_decided_in_this_method": false}, "notes_on_the_results": {"notes": ["Electrons: 4.99 mₑ at 20° from a, 10.8 at 8° from [1−10] and 55 at 5° from the normal to the ab plane, with a harmonic mean of 9.64. Their density-of-states mass, that of one band with both spins which would hold as many carriers as all their valleys do, is 6.22 mₑ. At the edge's own wavevector, the next band of its spin lies 0.20 eV higher. Among the states within 0.1 eV of the edge, that vertical distance falls to about 0.06 eV. The other spin's edge lies about 0.28 eV higher.", "Holes: 1.00 mₑ along a, 41.4 at 6° from c and 830 normal to the ac plane, with a harmonic mean of 2.92. Their density-of-states mass, that of one band with both spins which would hold as many carriers as all their valleys do, is 3.74 mₑ. At the edge's own wavevector, the next band of its spin lies 0.55 eV lower. Among the states within 0.1 eV of the edge, that vertical distance falls to about 0.42 eV. The other spin's edge lies about 0.55 eV lower.", "The gap of these bands, 0.30 eV, is well under HSE06's, 0.82, but HSE06 can overstate the gaps of such compounds, so either may be the nearer.", "The real crystal may be a metal, without these band edges.", "The remaining notes are on the crystal's structure and ground state.", "The magnetic order is undecided, since the runs disagree on how the lowest states rank.", "Against the structure on which the magnetic orders were first compared, the lowest one's relaxation shifts atoms by up to 0.07 Å."], "on_the_method": {"known_error": "We have no test on magnets or on bands as narrow as its electrons', whose masses depend strongly on the functional and the U, and whose real carriers often hop as small polarons."}}, "run_times": {"this_property": ["r²SCAN+U single point with band energies, 5 runs (40 atoms, 120 k-points, spin-polarised): from 3.0 min (bands at 68 k-points) to 20 min (bands at 320 k-points) on 16 vCPUs, summing to 43 min.", "BoltzTraP2, band interpolation and Boltzmann transport (40 atoms, 11 bands, 592 irreducible k-points): 9 s on 4 vCPUs (Intel Xeon).", "Together these used 12 vCPU-hours."]}}